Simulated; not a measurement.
{"series": "Crystals of M2(NHtBu)2(NMe2)4 (NHtBu is CC(C)(C)[NH-]; NMe2 is C[N-]C)", "what_changes": "the metal M, or the crystal's form", "about": "These values are gathered from the members' own records, and the series may have further members that aren't given here. A pair of members is compared in the methods that have both. The methods disagree on it if two put it in opposite orders, each by more than any stated margin, and it's otherwise too close to tell if one is within that margin. Signs are counted likewise. A percentage is null where the mean size is within the margin. Agreement between methods doesn't show that they're right.", "quantities": [{"quantity": "the static energy of sublimation, in kJ/mol", "methods_and_checks": ["Plane-wave PAW DFT in VASP 6.6.1, at 520 eV, without spin–orbit coupling. rev-vdW-DF2 relaxed the crystal, with its cell and in its starting symmetry unless a mode at Γ proved clearly unstable, and the free molecule. r²SCAN-D4, r²SCAN+rVV10 and, in all but the dearest crystals, PBE0-D4 are single points on those structures. The compound is taken to stay this crystal and to evaporate whole: melting, other crystal forms, the loss of a ligand and decomposition weren't calculated, so a value doesn't show that it can be sublimed. In a check against measurements, rev-vdW-DF2 met our marks for enthalpies and temperatures, but missed our mark for changes between like compounds. They're mostly halides, carbonyls, cyclopentadienyls and β-diketonates, with no amide or alkoxide. Some vibrations, single points and gases' shapes were redone after its first scores. On 69 measured crystals the enthalpy's mean error was 13% in rev-vdW-DF2, 13% in r²SCAN-D4, 19% in r²SCAN+rVV10 and 11% in PBE0-D4, with biases of +8%, +3%, +17% and +3%. Part of that is the measurements', as two of one compound differ by 13% on average, in the 39 that have several. In rev-vdW-DF2 the change between 92 like pairs was off by 14 kJ/mol (81% of its mean size), with the right sign in 40 of the 53 changes of 10 kJ/mol or more. On 29, the kelvins at which a measured pressure is reached were off by 8%, 12%, 8% and 12%, in that order of methods, and the pressures by a mean 1.0, 1.6, 1.0 and 1.7 powers of ten. For the 16 metal-organics, hypothetical packings included, log10 of the calculated pressure over the measured one averaged +1.2, +1.9, +0.1 and +2.4, and 9 M(acac)3's entropies of sublimation were 12 to 20% too high, which r²SCAN+rVV10's high enthalpies offset. Hypothetical packings were off by 24% in 25 enthalpies and 15% in 6 temperatures, in rev-vdW-DF2. The worst temperature, ZrBr4's, was off by -44%."], "members": [{"member": "Al2(NHtBu)2(NMe2)4 in P2_1/c, COD 1515603", "rev-vdW-DF2": 135.4, "r²SCAN-D4": 120.4, "r²SCAN+rVV10": 141.4, "PBE0-D4": 107.4}, {"member": "Ga2(NHtBu)2(NMe2)4 in P2_1/c, hypothetical, packed as its analogue in COD 1515603", "rev-vdW-DF2": 138.1, "r²SCAN-D4": 127.2, "r²SCAN+rVV10": 146.0, "PBE0-D4": 114.5}, {"member": "In2(NHtBu)2(NMe2)4 in P2_1/c, hypothetical, packed as its analogue in COD 1515603", "note": "In is larger than Al, and has few and small ligands here, so the real compound may well form bridges, and be far less volatile.", "rev-vdW-DF2": 141.3, "r²SCAN-D4": 128.0, "r²SCAN+rVV10": 148.8, "PBE0-D4": 116.5}], "agreement": {"margin": 2.0, "all methods": {"on_each_member's_sign": {"agree": 3, "disagree": 0}, "on_each_pair's_order": {"agree": 2, "disagree": 0, "too_close_to_tell": 1}}, "r²SCAN-D4 against rev-vdW-DF2": {"on_each_member's_sign": {"agree": 3, "disagree": 0}, "on_each_pair's_order": {"agree": 2, "disagree": 0, "too_close_to_tell": 1}, "mean_difference": -13.1, "mean_absolute_difference_as_percent_of_the_mean_size": 9.5, "mean_absolute_difference_in_changes_between_members_as_percent_of_their_mean_size": 69.5}, "r²SCAN+rVV10 against rev-vdW-DF2": {"on_each_member's_sign": {"agree": 3, "disagree": 0}, "on_each_pair's_order": {"agree": 3, "disagree": 0}, "mean_difference": 7.13, "mean_absolute_difference_as_percent_of_the_mean_size": 5.2, "mean_absolute_difference_in_changes_between_members_as_percent_of_their_mean_size": 32.2}, "PBE0-D4 against rev-vdW-DF2": {"on_each_member's_sign": {"agree": 3, "disagree": 0}, "on_each_pair's_order": {"agree": 2, "disagree": 0, "too_close_to_tell": 1}, "mean_difference": -25.5, "mean_absolute_difference_as_percent_of_the_mean_size": 18.4, "mean_absolute_difference_in_changes_between_members_as_percent_of_their_mean_size": 74.6}}}]}